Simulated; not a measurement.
{"formula": "InSbS", "space_group": "Cm", "property": "piezoelectric response", "method": {"name": "r²SCAN+rVV10, from the Berry phases and stresses of strained cells, the Born charges and the vibrations at Γ, at 0 K, with the response to a field in r²SCAN", "program": "dft", "known_error": "In our tests of r²SCAN on three crystals like wurtzite, d₃₃ was 2 to 20% from the measured one, and a soft crystal's coefficients, or those whose electrons' and atoms' parts largely cancel, can be much further off."}, "notes": ["The coefficients are the independent ones of one domain, in Voigt's notation, with x along a and y in the plane of a and b. e is for a held strain, and d for a free crystal. Both change sign in the inverted crystal.", "The values leave out spin–orbit coupling.", "The remaining notes are on the crystal's structure and ground state.", "Without spin–orbit coupling, a narrow gap in r²SCAN+rVV10 of a compound of Sb, Te, Hg or Tl can be too wide as well as too narrow."], "caution": "The crystal's structure or ground state is in some doubt; see the notes after the results.", "structure": {"cell": {"a": 12.817, "b": 4.022, "c": 7.246, "beta": 116.95}, "sites": [["In", "2a", 0, 0, 0], ["In", "2a", 0.2284, 0, 0.6379], ["Sb", "2a", 0.2304, 0, 0.0294], ["Sb", "2a", 0.8893, 0, 0.2636], ["S", "2a", 0.4455, 0, 0.7499], ["S", "2a", 0.6428, 0, 0.4222]], "relaxed_in": "r²SCAN+rVV10", "starting_structure": "a calculated one from the Alexandria database"}, "values": {"largest_longitudinal_e_C_per_m2": 0.89, "largest_longitudinal_d_pC_per_N": 24.7, "largest_shear_d_pC_per_N": 26.9, "size_of_hydrostatic_d_pC_per_N": 17.6, "largest_longitudinal_g_mV_m_per_N": 193, "largest_thickness_coupling_k2_percent": 12.7, "largest_shear_thickness_coupling_k2_percent": 7.3, "largest_clamped_film_e31f_C_per_m2": 0.35, "largest_harvesting_figure_GPa": 1.0, "e_C_per_m2": {"e11": -0.19, "e12": 0.07, "e13": 0.04, "e15": -0.18, "e24": -0.6, "e26": -0.15, "e31": -0.14, "e32": -0.53, "e33": -0.74, "e35": -0.15}, "d_pC_per_N": {"d11": -2.6, "d12": 1.8, "d13": 1.3, "d15": -9.1, "d24": -24.8, "d26": 1.6, "d31": 6.1, "d32": 0.2, "d33": -23.9, "d35": -11.4}, "elastic_constants_GPa": {"C11": 71.1, "C12": 23.0, "C13": 20.6, "C22": 96.8, "C23": 24.8, "C33": 36.9, "C44": 24.6, "C55": 19.0, "C66": 22.6, "C15": 7.3, "C25": 8.7, "C35": -0.8, "C46": 7.4}}, "ground_state": {"method": "r²SCAN+rVV10", "program": "dft", "energy_above_hull_meV_per_atom": 70, "magnetic_order": "none"}, "notes_on_the_results": {"notes": ["The longitudinal e is largest in size along (x, y, z) = (0.13, 0.64, 0.76), at −0.89 C/m². Of that, +0.44 comes from the electrons with the atoms held, and −1.33 from the atoms' shifts.", "A plate's most nearly longitudinal thickness vibration has a coupling k² of up to 12.7%, with the plate's normal along (x, y, z) = (0.08, 0.00, 1.00). Along it, the static permittivity with the cell held is 12.3, and the stiffness against stretching is 37 GPa. A shear thickness vibration's k² is up to 7.3%, with the normal along (x, y, z) = (−0.43, 0.00, 0.90). Its motion is along (x, y, z) = (0.85, 0.00, 0.52), with an e of 0.34 C/m² in size and a stiffness at zero field of 12.9 GPa. The static permittivity along that normal is 13.1.", "In a film that its substrate holds in the plane, the transverse coefficient e₃₁,f, which is the charge on its faces for a stretch in the plane, is up to 0.35 C/m² in size, with the film's normal along (x, y, z) = (−0.73, 0.00, 0.69). With that normal, e₃₁,f is −0.35 C/m² for a stretch along (x, y, z) = (0.69, 0.00, 0.73), against −0.30 for one across that. Of the −0.35, −0.04 comes from the electrons with the atoms held, and −0.31 from the atoms' shifts, to which the vibration at 236 cm⁻¹ (74% S and 24% In, by kinetic energy) gives −0.34. The harvesting figure e₃₁,f²/ε is up to 1.0 GPa, with the normal along (x, y, z) = (0.07, 0.00, 1.00), where the film's relative permittivity is 14.0.", "In size, the largest longitudinal d is 24.7 pC/N, along (x, y, z) = (0.15, 0.00, 0.99). The largest voltage coefficient g of a plate with electrodes on its faces, which is d over the free crystal's permittivity, both along its normal, is 193 mV m/N, along (x, y, z) = (0.07, 0.00, 1.00). The largest shear coefficient of any cut is 26.9 pC/N in size, with the field along (x, y, z) = (−0.52, 0.00, 0.86), and the shear in a plane that contains the field. The hydrostatic coefficient, which is the polarisation that an equal pressure on all sides gives, is 17.6 pC/N in size.", "The remaining notes are on the crystal's structure and ground state.", "The crystal lies 70 meV per atom above another structure of this formula, one from our own calculations in space group Pnma."]}, "run_times": {"this_property": ["r²SCAN+rVV10 finite-difference Γ-point phonons with their ground state (6 atoms, 160 k-points): 64 s on 16 vCPUs (AMD EPYC).", "r²SCAN DFPT permittivity and Born charges with their ground state (6 atoms, 160 k-points, further k-points of its own for the field's response): 52 s on 16 vCPUs (AMD EPYC).", "r²SCAN+rVV10 single point with Berry-phase polarisation, 5 runs (6 atoms, 320 k-points): 27 to 28 s each on 4 vCPUs (AMD EPYC), summing to 2.3 min.", "r²SCAN+rVV10 single point with Berry-phase polarisation, 4 runs (6 atoms, 320 k-points): 11 to 15 s each on 16 vCPUs (AMD EPYC), summing to 54 s.", "Together these used 54 vCPU-minutes."]}}